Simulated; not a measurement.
{"formula": "CaMgSi", "space_group": "Pnma", "property": "point defect", "of": {"defect": "interstitial Si"}, "method": {"name": "r²SCAN supercell at one k-point, searched from several starting structures in PBEsol, corrected for its size, and set against HSE06's band edges", "program": "VASP 6.6.1, with our DFT code for the band edges and the permittivity, and pydefect 0.10.1 for the correction", "known_error": "This sort of defect wasn't checked systematically, but donors' levels deeper than 0.1 eV were 0.4 eV from measured ones on average, and anion vacancies' 0.6 eV; formation energies were 0.5 eV off for Schottky and Frenkel pairs, nearly all in halides, and a like calculation of neutral oxygen vacancies was 0.8 eV off."}, "notes": ["Charges from +4 to 0 were calculated, in a supercell of 48 atoms whose images lie 11.1 Å apart. There, at one mean-value k-point, away from Γ, VASP relaxed 19 defect structures with PBEsol, and then, with r²SCAN, the best at each charge that the defect held. A relaxation stops, often at its first step in the second functional, once it is predicted to gain under 4 meV more in the first or 8 meV in the second, and that gain is counted. One that runs out of steps may have up to 50 meV left. The size correction (after Kumagai and Oba) uses a static permittivity of 24 to 28 by axis, from our DFT code's perturbation theory with r²SCAN. That functional gives this crystal a direct gap of only 0.18 eV, so the permittivity is a rough one, from a coarse k-mesh that avoids the points of high symmetry.", "Only its likeliest places were calculated, so a lower one may have been missed. Only the nearest neighbours are listed, so longer bonds may be left out."], "caution": "Some of these results are doubtful; see the notes after them.", "values": {"host_band_gap_eV": 0.29, "stable_charges": [0], "further_charges_may_be_stable": true, "transition_levels": [], "formation_energy_with_fermi_level_at_valence_band_top_eV": {"+2": 2.49, "+1": 2.38, "0": 2.38}, "formation_energy_with_fermi_level_in_mid_gap_eV": 2.38, "growth_for_these_energies": {"favours_the_defect": "most", "chemical_potentials_from_elements_at_0_K_eV": {"Si": -0.06}, "in_equilibrium_with": ["solid CaSi₂ from the Materials Project", "solid Mg₂Si from the Materials Project"]}, "opposite_growth": {"chemical_potentials_from_elements_at_0_K_eV": {"Si": -1.21}, "in_equilibrium_with": ["solid CaMg₂ from the Materials Project", "solid Ca₂Si from the Materials Project"], "adds_to_formation_energy_eV": 1.15}}, "structure": {"cell": {"a": 7.473, "b": 4.426, "c": 8.272}, "sites": [["Ca", "4c", 0.0189, 0.25, 0.1811], ["Mg", "4c", 0.1435, 0.25, 0.5639], ["Si", "4c", 0.271, 0.25, 0.8861]], "relaxed_in": "r²SCAN", "starting_structure": "a measured one from the Crystallography Open Database"}, "ground_state": {"method": "r²SCAN", "program": "our DFT code", "energy_above_hull_meV_per_atom": 0, "magnetic_order": "none"}, "notes_on_the_results": {"notes": ["Aligned by the mean electrostatic potential, HSE06's valence-band top lies 0.13 eV below r²SCAN's, and its conduction-band bottom 0.01 eV above r²SCAN's, whose gap is 0.16 eV with the supercell's settings. Unless it is said below, a deep level stays put while those edges move, so its depth changes by that edge's shift.", "The defect is neutral at every Fermi level, with no level in the gap. No positive state was found to be stable in the gap (though +1 misses by under 0.01 eV).", "At a charge of 0, it has 2 Si at 2.35 to 2.40 Å, 2 Mg at 2.61 Å and 2 Ca at 2.65 to 2.71 Å.", "At a charge of +2 it or the atoms near it can rearrange, but the best such structure that was found misses being stable by 0.11 eV where it comes nearest: it has 3 Si at 2.37 to 2.51 Å, 3 Mg at 2.51 to 2.74 Å and 1 Ca at 2.86 Å, and one Mg atom has moved 1.6 Å away from it.", "From its element at 0 K, whatever else that would form, it costs 0.06 eV less.", "No run was made at a negative charge, since the search stops where PBEsol shows no level of the defect's own for more electrons, so such a state isn't ruled out.", "The remaining notes are on the crystal's structure and ground state.", "Learned potentials relaxed some other structures of this formula and put them higher, and DFT didn't calculate them, so one may still be lower.", "In r²SCAN, a gap as narrow as this crystal's is often half the real one, or less."]}, "run_times": {"this_property": ["Our DFT code, r²SCAN single point (12 atoms, 45 k-points): 5 s on 4 vCPUs (AMD EPYC).", "Our DFT code, HSE06 single point with band energies, 3 runs (12 atoms, 54 k-points): from 68 s (bands at 2 k-points) to 87 s (bands at 4 k-points) on 16 vCPUs (AMD EPYC), summing to 3.8 min.", "Our DFT code, r²SCAN single point with band energies (12 atoms, 72 k-points, bands at 4 k-points): 8 s on 4 vCPUs (AMD EPYC).", "Our DFT code, r²SCAN DFPT permittivity and Born charges with their ground state (12 atoms, 45 k-points): 84 s on 16 vCPUs (AMD EPYC).", "Our DFT code, r²SCAN DFPT Γ-point phonons with their ground state (12 atoms, 45 k-points): 5.2 min on 16 vCPUs (AMD EPYC).", "pydefect, finite-size charge corrections, 15 runs: 2 s each on 4 vCPUs, summing to 30 s.", "Its runs, timed or not, include those on the perfect crystal, and any on an element, but not those behind its hull of competing phases."]}}